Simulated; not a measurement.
{"formula": "Bi2Sn2Te5", "space_group": "P-3m1", "property": "dielectric response", "method": {"name": "r²SCAN perturbation theory for the field, and r²SCAN+rVV10 finite displacements for the vibrations, at 0 K", "program": "dft", "known_error": "In our tests of r²SCAN on salts of Pb or Bi, without spin–orbit coupling, the static permittivity was typically 17% from the measured one and up to 68% (12 crystals), and the electronic permittivity was typically 26% too low where it was over 10 (6 crystals)."}, "notes": ["The indices and the reflectance, at normal incidence, hold well below the gap and above the vibrations, and the polarisability is by Clausius and Mossotti's relation. A single permittivity is a mean over directions, and the single index and the reflectance follow from the mean electronic permittivity. The principal indices are listed lowest first, and the birefringence is their spread.", "Tensors have x along a and y in the plane of a and b, and a Born tensor is that of the atom at its site's listed position, with a row for each direction of the field. An element's sites are numbered in the structure's order.", "The listed frequencies are harmonic, at Γ and transverse, with each degenerate set given once. Stability away from Γ wasn't calculated.", "The remaining notes are on the crystal's structure and ground state.", "Without spin–orbit coupling, the gap in r²SCAN+rVV10 of a compound of Pb, Bi or Po can be far wider than the real one, as it is in PbTe and Bi₂Te₃.", "With spin–orbit coupling a gap in r²SCAN+rVV10 is usually too narrow, so it needn't be nearer the real one than the gap without."], "caution": "Some of these results are doubtful; see the notes after them.", "values": {"static_permittivity": 202, "electronic_permittivity": 33.2, "ionic_permittivity": 169, "refractive_index": 5.76, "principal_refractive_indices": [5.097, 6.067, 6.067], "birefringence": 0.97, "reflectance_below_the_gap": 0.496, "electronic_polarisability_Å3_per_formula_unit": 65.9, "static_permittivity_tensor": [[281, 0, 0], [0, 281, 0], [0, 0, 44.1]], "electronic_permittivity_tensor": [[36.8, 0, 0], [0, 36.8, 0], [0, 0, 26.0]], "born_charges_e": [{"site": "Bi", "mean": 7.1, "tensor": [[8.58, 0, 0], [0, 8.58, 0], [0, 0, 4.13]]}, {"site": "Sn", "mean": 6.13, "tensor": [[6.91, 0, 0], [0, 6.91, 0], [0, 0, 4.56]]}, {"site": "Te1", "mean": -6.01, "tensor": [[-6.78, 0, 0], [0, -6.78, 0], [0, 0, -4.48]]}, {"site": "Te2", "mean": -4.09, "tensor": [[-5.44, 0, 0], [0, -5.44, 0], [0, 0, -1.39]]}, {"site": "Te3", "mean": -6.13, "tensor": [[-6.66, 0, 0], [0, -6.66, 0], [0, 0, -5.06]]}], "infrared_active_frequencies_cm-1": [41, 46, 61, 98, 101, 103, 115, 141], "permittivity_that_each_adds": [36.3, 126, 0.64, 0.03, 4.72, 0.36, 0.67, 0.01], "other_optical_frequencies_cm-1": [24, 37, 64, 88, 94, 108, 136, 141], "highest_polar_longitudinal_frequency_cm-1": 141}, "structure": {"cell": {"a": 4.43, "c": 17.761}, "sites": [["Bi", "2c", 0, 0, 0.323], ["Sn", "2d", "1/3", "2/3", 0.1048], ["Te", "1a", 0, 0, 0], ["Te", "2d", "1/3", "2/3", 0.4179], ["Te", "2d", "1/3", "2/3", 0.7923]], "relaxed_in": "r²SCAN+rVV10", "starting_structure": "a calculated one from the Open Quantum Materials Database"}, "ground_state": {"method": "r²SCAN+rVV10", "program": "dft", "energy_above_hull_meV_per_atom": 3, "magnetic_order": "none"}, "notes_on_the_results": {"notes": ["The least direct gap is only 0.58 eV in r²SCAN+rVV10, whose gaps are usually too narrow, and spin–orbit coupling is left out, so the electronic permittivity and the figures that follow from it may be far off.", "Of the 169 that the ions add to the mean permittivity, 126 comes from the vibration at 46 cm⁻¹ (kinetic energy 60% Sn and 37% Te) and 36.3 from that at 41 cm⁻¹ (47% Bi, 42% Te and 12% Sn). The polar vibrations' mean frequency, weighted by what each adds and taken over inverse squares, is 45 cm⁻¹.", "The lowest optical vibration's kinetic energy is 64% Bi and 30% Te, and the highest one's 54% Te and 42% Bi.", "Spin–orbit coupling closes the gap in r²SCAN+rVV10, so these values, which leave it out, may be far off.", "The structure's symmetry forbids piezoelectricity.", "The remaining notes are on the crystal's structure and ground state.", "Spin–orbit coupling takes the ground state's density of states at the Fermi level from 0.00 to 0.06 per eV per atom."]}, "run_times": {"this_property": ["r²SCAN+rVV10 finite-difference Γ-point phonons with their ground state, 2 runs (9 atoms): 6 s (225 k-points) and 12 s (784 k-points) on one H100 GPU.", "r²SCAN DFPT permittivity and Born charges with their ground state (9 atoms, 225 k-points, 1,152-point k-mesh for the density and further k-points of its own for the field's response): 2.5 min on 16 vCPUs (Intel Xeon).", "Together these used 41 vCPU-minutes and 19 s of an H100."]}}